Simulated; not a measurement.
{"formula": "PbPaCl6", "space_group": "C2/m", "property": "magnetic ordering temperature, exchange couplings and magnons", "method": {"name": "r²SCAN+rVV10 fit to collinear orders' energies, with a classical Monte Carlo", "program": "The DFT code and UppASD 6.0.2", "known_error": "Our tests had too few crystals with such spins to give its error."}, "notes": ["These values belong to the calculated collinear order, which may well not be the real one, and another order would have others.", "The couplings are from the energies of collinear orders, with the relaxed crystal held. 16 runs were made, in cells of up to 32 atoms. The k-meshes have 16 to 32 points.", "The Curie–Weiss temperature is much rougher than an ordering temperature, and can have the wrong sign where couplings compete.", "With the same couplings, quantum spins S would have mean-field and Curie–Weiss temperatures (S + 1)/S times as large as these classical ones.", "The remaining notes are on the crystal's structure and ground state.", "Few compounds of Pa have been made, so a missing competing phase is likelier than usual.", "A partly filled 5f shell has several states in r²SCAN, and a calculation can end in one that is up to 0.1 eV per atom above the lowest, with another gap and another ranking of the magnetic orders.", "r²SCAN puts the filled 5f levels of protactinium too high and the empty ones too low, so the real gap may be much wider than r²SCAN's, as it was by 1.5 to 2 eV in our tests of three dioxides.", "The ground state's two gaps alone don't show whether spin–orbit coupling has inverted the bands.", "With spin–orbit coupling a gap in r²SCAN+rVV10 is usually too narrow, unless the bands are inverted, so it needn't be nearer the real one than the gap without.", "r²SCAN+rVV10 can choose the wrong magnetic order, or give one to a crystal that really has none."], "caution": "Some of these results are doubtful; see the notes after them.", "values": {"curie_temperature_K": null}, "structure": {"cell": {"a": 6.946, "b": 10.849, "c": 6.866, "beta": 105.23}, "sites": [["Pb", "2a", 0, 0, 0], ["Pa", "2d", 0, 0.5, 0.5], ["Cl", "4i", 0.2366, 0, 0.7151], ["Cl", "8j", 0.2175, 0.333, 0.7457]], "relaxed_in": "r²SCAN+rVV10", "starting_structure": "a calculated one from the Open Quantum Materials Database"}, "ground_state": {"method": "r²SCAN+rVV10", "program": "dft", "energy_above_hull_meV_per_atom": 54, "magnetic_order": "ferromagnetic", "kind_of_order_is_decided_in_this_method": false}, "notes_on_the_results": {"notes": ["Because of the f moments of Pa, none of the figures below is given as a value.", "They are fitted to E = −Σ J e·e over pairs of unit vectors, so a positive J favours parallel spins. There are 5 couplings, out to 8.7 Å, which take in those of longer bonds. The fit misses the energies by 0.00 meV per spin, where those energies span 0.20 meV per spin. The spins are Pa 1.0 μB, by the orders' net moments. Spin–orbit coupling is left out, and the functional describes the f moments of Pa badly, so what follows may be far from the truth. One of the orders lies 0.08 meV per spin below the calculated order.", "The chief couplings in meV, each with the first atom's number of such neighbours: Pa–Pa +0.01 (4 at 6.44 Å), +0.02 (2 at 6.87 Å), +0.03 (2 at 6.95 Å), −0.05 (2 at 8.39 Å), 0.00 (4 at 8.72 Å).", "All of one atom's couplings add up to: Pa +0.04 meV.", "Cooled in UppASD, the model ends in another collinear order, 0.08 meV per spin below this order. That gain is 81.1% of the cooled state's energy. In that state the Pa–Pa pairs at 6.87 Å that are parallel in this order have a mean cosine of −1.00, and the Pa–Pa pairs at 8.39 Å that are parallel in this order have a mean cosine of −1.00.", "In a classical Monte Carlo (UppASD) the cooled state orders at 0.47 K, against 0.73 K in mean field. That state isn't the collinear order that was calculated. The Curie–Weiss temperature is +0.14 K for these classical spins.", "The remaining notes are on the crystal's structure and ground state.", "The ground state's moments on protactinium are the spins alone, without the orbital moments that spin–orbit coupling brings. The real moments on protactinium, and their order, may be quite different, or they may vanish.", "The magnetic order is undecided, since the lowest states are too close to rank with confidence.", "The gap depends on the order: in r²SCAN+rVV10 and on the same k-points, another state, with opposed spins and no net moment, has a gap that is 0.13 eV wider."]}, "run_times": {"this_property": ["r²SCAN+rVV10 single point, 16 runs (spin-polarised): from 7 s (16 atoms, 32 k-points) to 26 s (32 atoms, 16 k-points) on 16 vCPUs (Intel Xeon), summing to 3.5 min.", "UppASD, classical Heisenberg Monte Carlo temperature scan with the model's ground state (1 spin and 7 couplings per cell, supercells of some thousands of spins): 28 s on 16 vCPUs (AMD EPYC).", "Together these used 64 vCPU-minutes."]}}